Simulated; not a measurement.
{"formula": "MnSnO3", "space_group": "R-3", "property": "band gap", "method": {"name": "HSE06, without phonons or spin–orbit coupling, but for the values that name the coupling", "program": "dft", "known_error": "In our tests on eight chalcogenides of divalent manganese, HSE06 missed the measured gap by 0.3 eV on average, and was about 1 eV too narrow in the one oxide."}, "notes": ["HSE06's band edges were sought on its k-mesh, at points where the ground state's bands lie at or near their edges, and where its own levels pointed to a narrower gap. So a place that symmetry doesn't fix is usually taken from those bands, and is only rough.", "That is with the moments along c, and is only an estimate, since a magnet's band edges may be other states in the two methods.", "Coordinates of k are in the reciprocal axes of the conventional cell.", "The remaining notes are on the crystal's structure and ground state.", "r²SCAN+U can choose the wrong magnetic order, or give one to a crystal that really has none."], "values": {"band_gap_eV": 2.45, "gap_type": "indirect", "valence_top_at": "near k = (0, 0, 0.44)", "conduction_bottom_at": "Γ", "least_direct_gap_eV": 2.52, "least_direct_gap_at": "Γ", "band_gap_with_spin_orbit_eV": 2.45, "sizes_of_the_largest_moments_within_atomic_spheres_μB": {"Mn": 4.22}}, "structure": {"cell": {"a": 5.377, "c": 14.504}, "sites": [["Mn", "6c", 0, 0, 0.137], ["Sn", "6c", 0, 0, 0.3486], ["O", "18f", 0.0174, 0.3088, 0.254]], "relaxed_in": "r²SCAN+U (U = 1.7 eV on Mn)", "starting_structure": "a measured one from the Crystallography Open Database"}, "ground_state": {"method": "r²SCAN+U", "program": "dft", "energy_above_hull_meV_per_atom": 1, "band_gap_eV": 1.54, "band_gap_with_spin_orbit_eV": 1.55, "magnetic_order": "antiferromagnetic"}, "notes_on_the_results": {"notes": ["At their nearest, the two edges' k-points lie 0.19 Å⁻¹ apart.", "Spin–orbit coupling doesn't change the gap in r²SCAN+U on this structure, and so is taken not to change HSE06's."]}, "run_times": {"this_property": ["HSE06 single point with band energies (10 atoms, 4×4×4 k-mesh, bands at 1 k-point, spin-polarised): 39 s on 16 vCPUs (AMD EPYC)."]}}